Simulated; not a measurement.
{"formula": "Ba2HgAsP", "space_group": "Cmc2_1", "property": "relaxed structure and formation energy", "method": {"name": "r²SCAN+rVV10", "program": "our DFT code"}, "notes": ["A learned potential took the relaxation's first steps, and DFT finished it. No distortion of lower symmetry was looked for, except any that an order of spins or orbitals brings, so the crystal may be unstable against one.", "The values with spin–orbit coupling rest on a further run, with no atom moved. All the others leave it out. In our tests on six compounds, our DFT code and VASP differed by 0.01 eV per atom on average in the coupling's effect on the formation energy.", "The hull is built from a list of measured and predicted phases of these elements, in the same method. Most of those were relaxed by a learned potential and then loosely by DFT, which in a few left the potential's cell as it was.", "A label such as Ba1 counts that element's sites, in the structure's order.", "Our list of phases has no other structure of this formula, so none was compared."], "caution": "Some of these results are doubtful; see the notes after them.", "structure": {"cell": {"a": 4.525, "b": 17.127, "c": 8.048}, "sites": [["Ba", "4a", 0, 0.0377, 0], ["Ba", "4a", 0, 0.2082, 0.3492], ["Hg", "4a", 0, 0.4012, 0.1507], ["As", "4a", 0, 0.4357, 0.7989], ["P", "4a", 0, 0.1704, 0.7331]], "relaxed_in": "r²SCAN+rVV10", "before_relaxation": {"source": "a calculated one from the Open Quantum Materials Database", "space_group": "Cmc2_1", "cell": {"a": 4.57, "b": 17.302, "c": 8.21}, "sites": [["Ba", "4a", 0, 0.0388, 0], ["Ba", "4a", 0, 0.2076, 0.3566], ["Hg", "4a", 0, 0.4014, 0.1563], ["As", "4a", 0, 0.4356, 0.8015], ["P", "4a", 0, 0.172, 0.7353]]}}, "values": {"formation_energy_eV_per_atom": -1.057, "energy_above_hull_meV_per_atom": 4, "cohesive_energy_eV_per_atom": 3.42, "band_gap_eV": 0.39, "gap_is_direct": true, "least_direct_gap_eV": 0.39, "density_g_per_cm3": 6.19, "volume_Å3_per_atom": 31.19, "magnetic_order": "none", "formation_energy_with_spin_orbit_eV_per_atom": -1.07, "band_gap_with_spin_orbit_eV": 0.39, "least_direct_gap_with_spin_orbit_eV": 0.39, "dimensions_of_bonding": 3, "is_polar": true, "nearest_neighbours_Å": {"Hg–P": 2.66, "Hg–As": 2.89, "Ba–P": 3.13}, "neighbours": {"Ba1": "1 P at 3.13 Å and 4 As (2 at 3.28 and 2 at 3.33 Å) [BaPAs₄ square pyramid; 1 more P at 4.03 Å]", "Ba2": "3 P (1 at 3.16 and 2 at 3.21 Å) and 2 As at 3.37 Å [BaP₃As₂ square pyramid]", "Hg": "2 P at 2.66 Å and 2 As at 2.89 and 3.04 Å [HgP₂As₂ tetrahedron, angles 101 to 117°]", "As": "2 Hg at 2.89 and 3.04 Å and 6 Ba (2 at 3.28, 2 at 3.33 and 2 at 3.37 Å)", "P": "2 Hg at 2.66 Å (117° apart) and 4 Ba (1 at 3.13, 1 at 3.16 and 2 at 3.21 Å)"}, "shortest_distances_of_other_pairs_Å": {"Ba–Hg": 3.47}, "lowest_mixture_of_other_formulas": [{"formula": "Ba3P4", "space_group": "Fdd2", "share_of_atoms": 0.35, "formation_energy_eV_per_atom": -1.186, "structure_is_from": "the Materials Project"}, {"formula": "Ba2HgAs2", "space_group": "Cmc2_1", "share_of_atoms": 0.333, "formation_energy_eV_per_atom": -1.093, "structure_is_by_analogy": true}, {"formula": "BaHg4", "space_group": "I4/m", "share_of_atoms": 0.167, "formation_energy_eV_per_atom": -0.45, "structure_is_from": "Alexandria"}, {"formula": "Ba5As4", "space_group": "Cmce", "share_of_atoms": 0.15, "formation_energy_eV_per_atom": -1.375, "structure_is_by_analogy": true}], "energy_above_that_mixture_meV_per_atom": 4}, "notes_on_the_results": {"notes": ["With a gap as narrow as this crystal's, r²SCAN+rVV10 can put the wrong valley lowest, as it does in Ge.", "Through its 4 As and 1 P, Ba1 shares edges with 6 Ba and 4 Hg, and corners with 11 Ba (Ba–P/As–Ba 106 to 145°) and 2 Hg. Through its 2 As and 3 P, Ba2 shares edges with 4 Ba and 3 Hg, and corners with 11 Ba (Ba–P/As–Ba 99 to 145°) and 4 Hg. Through its 2 As and 2 P, Hg shares edges with 7 Ba, and corners with 6 Ba and 4 Hg (Hg–P/As–Hg 117 to 125°).", "The formation energy is relative to bcc Ba, solid Hg, grey As and black P (measured enthalpies usually start from red P or else from white P, which lies higher).", "No moments survive from a start with parallel spins.", "The band gap is direct, at Γ.", "Spin–orbit coupling changes the gap by at most a third, and on average narrows the direct gaps by under a third of the least one, so the bands are taken not to be inverted by it.", "In r²SCAN+rVV10, a gap as narrow as this crystal's is often half the real one, or less."], "on_the_method": {"known_error": "On compounds with a large volume per atom in our tests, it missed measured formation enthalpies by 0.06 eV per atom and volumes by 1.7% on average. Its competing phases and elements may have used any of our builds. Put on one zero, their energies agreed within 0.13 meV per atom in nine of ten, but about one magnetic run in fifty ended in another state."}}, "run_times": {"relaxation_and_ground_state": ["The learned potential PET-MAD, first guess at the structure, which DFT may not use (10 atoms): 11 s on 4 vCPUs (AMD EPYC).", "Our DFT code, r²SCAN+rVV10 single point, 6 runs (10 atoms): from 15 s (48 k-points, light settings) to 51 s (192 k-points) on 4 vCPUs (Intel Xeon), summing to 2.8 min.", "Our DFT code, r²SCAN+rVV10 relaxation (10 atoms, 60 k-points, 6 steps): 14 s on 16 vCPUs (Intel Xeon).", "Our DFT code, r²SCAN+rVV10 single point with band energies (10 atoms, 80 k-points, bands at 96 k-points): 16 s on 16 vCPUs (Intel Xeon).", "Our DFT code, r²SCAN+rVV10 single point with band energies (10 atoms, 80 k-points, bands at 4 k-points): 22 s on 4 vCPUs (Intel Xeon).", "Our DFT code, r²SCAN+rVV10+SOC single point with band energies, 2 runs (10 atoms, 48 k-points): 8 s (bands at 10 k-points) and 12 s (with a search for the band edges over many further k-points) on 16 vCPUs (AMD EPYC).", "Together these used 27 vCPU-minutes."]}}